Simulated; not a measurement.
{"formula": "Cs3AcSb2O6", "space_group": "P-3m1", "property": "band gap", "method": {"name": "HSE06, without phonons or spin–orbit coupling, but for the values that name the coupling", "program": "dft", "known_error": "In our tests on crystals other than halides to which it gave 4 to 6 eV, HSE06 missed 14 measured band gaps by 0.4 eV on average, nearly always too narrow, and 28 edges of absorption by as much, either way."}, "notes": ["The change that spin–orbit coupling makes to the gap is from HSE06 made self-consistent with it."], "structure": {"cell": {"a": 6.439, "c": 7.886}, "sites": [["Cs", "1a", 0, 0, 0], ["Cs", "2d", "1/3", "2/3", 0.3362], ["Ac", "1b", 0, 0, 0.5], ["Sb", "2d", "1/3", "2/3", 0.8031], ["O", "6i", 0.1805, 0.8195, 0.6857]], "relaxed_in": "r²SCAN+rVV10", "starting_structure": "a calculated one from the Alexandria database"}, "values": {"band_gap_eV": 4.02, "gap_type": "indirect", "valence_top_at": "L", "conduction_bottom_at": "K", "least_direct_gap_eV": 4.13, "least_direct_gap_at": "Γ", "band_gap_with_spin_orbit_eV": 4.01, "least_direct_gap_with_spin_orbit_eV": 4.07}, "ground_state": {"method": "r²SCAN+rVV10", "program": "dft", "energy_above_hull_meV_per_atom": 0, "band_gap_eV": 3.3, "band_gap_with_spin_orbit_eV": 3.29, "magnetic_order": "none"}, "run_times": {"this_property": ["HSE06 single point with band energies, 2 runs (12 atoms, 18 k-points): 15 s (bands at 1 k-point) and 22 s (bands at 3 k-points) on 16 vCPUs (AMD EPYC).", "HSE06+SOC single point with band energies (12 atoms, 18 k-points, bands at 1 k-point): 3.5 min on 32 vCPUs (AMD EPYC).", "Together these used 2.0 vCPU-hours."]}}